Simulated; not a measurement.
{"formula": "EuAgScS3", "space_group": "C2/m", "property": "plasma frequency and Fermi velocity", "method": {"name": "r²SCAN", "program": "The DFT code and BoltzTraP2 26.3.1", "known_error": "In our tests on 28 metals, its plasma frequencies missed the measured ones by 13% in the median and were mostly too high, most of all in the magnets Fe and FeSn, at 1.7 and 2.6 times the measured."}, "notes": ["BoltzTraP2 interpolated the bands from 2236 irreducible k-points. The sums over the Fermi surface are at 300 K, without spin–orbit coupling. The plasma frequency is Drude's, unscreened. All electrons are taken to have one mean free path λ, which isn't calculated. Correlations that make electrons heavier are left out.", "r²SCAN puts europium's filled 4f states too high, so the real crystal may be a semiconductor, with no Fermi surface.", "These are the figures of the magnetic order that is given, and can change much with that order.", "The remaining notes are on the crystal's structure and ground state.", "r²SCAN can make the volume of a compound of divalent Eu 5% too small.", "r²SCAN can choose the wrong magnetic order in a metal."], "caution": "Some of these results are doubtful; see the notes after them.", "values": {"plasma_frequency_eV": 0.56, "rms_fermi_velocity_1e5_m_per_s": 1.05, "resistivity_times_mean_free_path_1e-16_ohm_m2": 291, "lowest_plasma_frequency_eV": 0.18, "highest_plasma_frequency_eV": 0.68, "resistivity_times_mean_free_path_along_best_axis_1e-16_ohm_m2": 173, "resistivity_times_mean_free_path_along_worst_axis_1e-16_ohm_m2": null}, "structure": {"cell": {"a": 16.751, "b": 3.811, "c": 8.156, "beta": 103.13}, "sites": [["Ag", "4i", 0.024, 0, 0.7134], ["Eu", "4i", 0.3649, 0, 0.9263], ["Sc", "4i", 0.3329, 0, 0.4134], ["S", "2a", 0, 0, 0], ["S", "2d", 0, 0.5, 0.5], ["S", "4i", 0.1741, 0, 0.3683], ["S", "4i", 0.1832, 0, 0.8145]], "relaxed_in": "r²SCAN", "starting_structure": "a calculated one from the Open Quantum Materials Database"}, "ground_state": {"method": "r²SCAN", "program": "dft", "energy_above_hull_meV_per_atom": 51, "magnetic_order": "antiferromagnetic", "kind_of_order_is_decided_in_this_method": false}, "notes_on_the_results": {"notes": ["The plasma frequency is 0.68 eV along b, 0.68 along c and 0.18 normal to the bc plane, with a root mean square of 0.56. On their own k-mesh, these sums have 0.23 states per eV and atom at the Fermi level.", "The resistivity times λ is 173 × 10⁻¹⁶ Ω m² along b, 248 along c and 2100 normal to the bc plane, with a harmonic mean of 291. A product of over 999 isn't given as a value, since it is only rough, and the k-mesh's noise can make it far too low.", "A plasma frequency under 0.2 eV may be mostly the k-mesh's noise.", "In this method it has few carriers, whose number rests on a slight overlap of the bands, so these figures are only rough.", "The remaining notes are on the crystal's structure and ground state.", "The magnetic order is undecided, since the lowest states are too close to rank with confidence.", "r²SCAN puts europium's filled 4f states too high, which often closes a gap. In that functional the crystal's electrons nearly fill whole bands, so the real one may well be a semiconductor."]}, "run_times": {"this_property": ["r²SCAN single point with band energies, 15 runs (24 atoms, 196 k-points, spin-polarised): from 1.7 min (bands at 46 k-points) to 10 min (bands at 320 k-points) on 16 vCPUs, summing to 59 min.", "BoltzTraP2, band interpolation and Boltzmann transport, 5 runs (24 atoms, 36 bands): from 4 s (46 irreducible k-points) to 30 s (2,236 irreducible k-points) on 4 vCPUs (Intel Xeon), summing to 54 s.", "Together these used 16 vCPU-hours."]}}